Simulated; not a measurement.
{"formula": "CaW2O2(PO4)2", "space_group": "Fddd", "property": "band gap and magnetic moments under pressure", "method": {"name": "r²SCAN+U (U = 3 eV on W), from cells of slightly less and more volume with the shape and atoms relaxed, at 0 K", "program": "dft", "known_error": "In our tests of r²SCAN on nine mostly stiff crystals without moments, the gap's dE/d ln V was on average 1.0 eV from the measured one and its dE/dP 7 meV per GPa, though a soft crystal's error per GPa can be many times that, and those tests say nothing of a magnet's slopes."}, "notes": ["The slopes leave out spin–orbit coupling, which can change them.", "The remaining notes are on the crystal's structure and ground state.", "The gap in r²SCAN+U may be too narrow, but a U on Mo or W can also open a gap in a crystal that is really a metal.", "The magnetic orders were compared without spin–orbit coupling, which is strong on W, and can change which is lowest.", "r²SCAN+U can choose the wrong magnetic order, or give one to a crystal that really has none."], "caution": "Some of these results are doubtful; see the notes after them.", "structure": {"origin_choice": 2, "cell": {"a": 7.49, "b": 12.146, "c": 15.817}, "sites": [["Ca", "8a", 0.125, 0.125, 0.125], ["W", "16d", 0.5, 0.5, 0.5], ["P", "16g", 0.125, 0.125, 0.3289], ["O", "16g", 0.125, 0.125, 0.5403], ["O", "32h", 0.0358, 0.3617, 0.5197], ["O", "32h", 0.1012, 0.0222, 0.8643]], "relaxed_in": "r²SCAN+U (U = 3 eV on W)", "starting_structure": "a calculated one from the Alexandria database"}, "values": {"gap_slope_with_pressure_meV_per_GPa": 13.3, "gap_slope_with_log_volume_eV": -1.76, "least_direct_gap_slope_with_log_volume_eV": -2.02, "log_moment_slope_with_log_volume": 0.36, "hydrostatic_bulk_modulus_GPa": 132}, "ground_state": {"method": "r²SCAN+U", "program": "dft", "energy_above_hull_meV_per_atom": 34, "band_gap_eV": 0.76, "band_gap_with_spin_orbit_eV": 0.82, "magnetic_order": "antiferromagnetic"}, "notes_on_the_results": {"notes": ["With 2% less and more volume (steps of 0.02 in ln V), and the shape and atoms relaxed, in the same magnetic order, the pressure changes by +2.75 and −2.52 GPa, which is a bulk modulus of 132 GPa. Each 1% of volume changes a by 0.24%, b by 0.33% and c by 0.42%.", "The r²SCAN+U gap changes by +35 meV when squeezed and by −35 meV when stretched, so dE/d ln V is −1.76 eV and dE/dP is 13.3 meV per GPa.", "The least direct gap changes by +40 meV when squeezed and by −41 meV when stretched, so its dE/d ln V is −2.02 eV and its dE/dP is 15.4 meV per GPa.", "The integral of the spin density's size, which is 0.30 μB per atom, changes by −0.70% when squeezed and by +0.72% when stretched, so d ln m/d ln V is 0.36.", "A small strain leads to a lower energy, so the structure may be unstable, and these results are for it with its symmetry kept.", "The remaining notes are on the crystal's structure and ground state.", "The lowest calculated mixture of competing phases rests on the fitted energy of W, with which that metal's compounds are usually off by 0.1 eV for each of its atoms, and seldom by over 0.3. Alloys and other metal-rich compounds of W are left out in r²SCAN+U, and one of them might lower the mixture."]}, "run_times": {"this_property": ["r²SCAN+U relaxation in a fixed cell, 8 runs (30 atoms, 108 k-points, spin-polarised): from 50 s (4 steps) to 1.9 min (2 steps) on 16 vCPUs, summing to 9.3 min.", "r²SCAN+U single point with band energies, 3 runs (30 atoms, 108 k-points, bands at 61 k-points, spin-polarised): 41 to 52 s each on 16 vCPUs (AMD EPYC), summing to 2.2 min.", "Together these used 3.1 vCPU-hours."]}}